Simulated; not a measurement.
{"formula": "K2ScIO6", "space_group": "R-3m", "property": "orbital make-up of the electronic states", "method": {"name": "r²SCAN, with Löwdin's projections of the states", "program": "our DFT code", "known_error": "In our tests on 61 crystals, our DFT code and VASP agreed within 0.05 eV on a centre and 1 point on a share nine times in ten, but another choice of orbitals often changes a share by 10 to 60% of itself, and typically moves a centre by 0.1 eV, or by 0.3 for an early metal's d and 0.7 for a metal's p."}, "notes": ["Our DFT code projects the states on free atoms' orbitals, made orthogonal by Löwdin's method, and our own script averages over energy, so counts and shares are approximate.", "A shell's centre is the mean energy of the middle 80% of its filled states, over all its element's atoms, and its marks are the means around their 10% and 90% points. Its count includes its share of the bonds, so a formally empty shell has one too.", "What a shell has below the lowest energy that is counted, as in the 2s bands of N, O and F, is left out, so its count can be short.", "Energies are from the valence-band top, and states are counted down to −12 eV, or −17 for K 3p. A shell may have gaps between its marks, so its centre is a mean and needn't be a level. Weight in a distant band can pull a mark far out, and the centre too.", "The shares of the highest filled and the lowest empty state are means over any states that are degenerate with them. Those within 0.3 eV can differ, since a flatter band nearby can outweigh that state.", "The rest of the states lies in shells that aren't named, such as most elements' outer s, or in no orbital, as between the atoms. At the lowest empty state it is so large that the named shells are a poor description. Most metals' empty p shells aren't projected on, so their neighbours' counts and shares take in part of that weight.", "The d shell of Sc is wide enough to take in part of the neighbours' states, so its weight in the filled states can be too high.", "These states are calculated without spin–orbit coupling, which would split I 5p.", "The remaining notes are on the crystal's structure and ground state.", "The gap in r²SCAN is typically 20 to 30% too narrow, by our tests."], "caution": "The crystal's structure or ground state is in some doubt; see the notes after the results.", "structure": {"cell": {"a": 5.845, "c": 28.657}, "sites": [["K", "6c", 0, 0, 0.1323], ["K", "6c", 0, 0, 0.2733], ["Sc", "6c", 0, 0, 0.4022], ["I", "3a", 0, 0, 0], ["I", "3b", 0, 0, 0.5], ["O", "18h", 0.1455, 0.8545, 0.4592], ["O", "18h", 0.1522, 0.8478, 0.0374]], "relaxed_in": "r²SCAN", "starting_structure": "a calculated one from the Alexandria database"}, "values": {"filled_shells": {"K 3p": {"electrons_per_atom": 6.0, "centre_eV": -11.6, "lower_mark_eV": -12.0, "upper_mark_eV": -11.2}, "Sc 3d": {"electrons_per_atom": 1.2, "centre_eV": -3.15, "lower_mark_eV": -6.8, "upper_mark_eV": -1.3}, "I 5p": {"electrons_per_atom": 1.4, "centre_eV": -6.3, "lower_mark_eV": -6.9, "upper_mark_eV": -5.6}, "O 2p": {"electrons_per_atom": 5.0, "centre_eV": -2.46, "lower_mark_eV": -5.7, "upper_mark_eV": -0.8}}, "shares_within_0.3_eV_of_the_valence_band_top_percent": {"O 2p": 99, "the rest": 1}, "shares_within_0.3_eV_of_the_conduction_band_bottom_percent": {"O 2p": 42, "Sc 3d": 20, "the rest": 37}, "shares_of_the_highest_filled_state_percent": {"O 2p": 100}, "shares_of_the_lowest_empty_state_percent": {"O 2p": 37, "Sc 3d": 17, "the rest": 46}}, "ground_state": {"method": "r²SCAN", "program": "our DFT code", "energy_above_hull_meV_per_atom": 30, "magnetic_order": "none"}, "notes_on_the_results": {"notes": ["The highest energy at which K 3p holds most of the states is −11.17 eV, with no empty range between that and the next filled states.", "The remaining notes are on the crystal's structure and ground state.", "The crystal lies 30 meV per atom above another structure of this formula, one from our own calculations in space group Fm-3m."]}, "run_times": {"this_property": ["Our DFT code, r²SCAN single point with density of states (20 atoms, 5×5×5 k-mesh, 11×11×11 k-mesh for the density of states): 34 s on 16 vCPUs (Intel Xeon)."]}}